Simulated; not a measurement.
{"formula": "Sc3TiCo4", "space_group": "P4/mmm", "property": "magnetic moments under pressure", "method": {"name": "r²SCAN, from cells of slightly less and more volume with the shape and atoms relaxed, at 0 K", "program": "dft", "known_error": "In our tests of r²SCAN on three strongly magnetic metals, the net moment's fall with pressure was within 12% of the measured one in two of them, but three times too small in YFe₂, and in 29 crystals whose d ln m/d ln V was 1 or more, another meta-GGA found no magnetic order in half, and typically differed by a factor of two in the rest."}, "notes": ["The remaining notes are on the crystal's structure and ground state.", "r²SCAN puts the magnetic metals Cr, Fe and Co too low in energy beside many of their compounds, so one that has been made can seem unstable, most of all where that element is among its competing phases.", "r²SCAN can give a metal moments that are too large, or that the real one lacks, and can choose the wrong order."], "values": {"log_moment_slope_with_log_volume": 1.97, "hydrostatic_bulk_modulus_GPa": 114}, "structure": {"cell": {"a": 3.09, "c": 12.489}, "sites": [["Sc", "1a", 0, 0, 0], ["Sc", "2g", 0, 0, 0.2527], ["Ti", "1b", 0, 0, 0.5], ["Co", "2h", 0.5, 0.5, 0.1285], ["Co", "2h", 0.5, 0.5, 0.389]], "relaxed_in": "r²SCAN", "starting_structure": "a calculated one from the Alexandria database"}, "ground_state": {"method": "r²SCAN", "program": "dft", "energy_above_hull_meV_per_atom": 3, "magnetic_order": "ferrimagnetic"}, "notes_on_the_results": {"notes": ["With 2% less and more volume (steps of 0.02 in ln V), and the shape and atoms relaxed, in the same magnetic order, the pressure changes by +2.39 and −2.19 GPa, which is a bulk modulus of 114 GPa. Each 1% of volume changes a by 0.33% and c by 0.35%.", "The integral of the spin density's size, which is 1.04 μB per atom, changes by −3.95% when squeezed and by +3.95% when stretched, so d ln m/d ln V is 1.97. The net moment changes by +0.017 and −0.019 μB per formula unit."]}, "run_times": {"this_property": ["r²SCAN relaxation in a fixed cell, 5 runs (8 atoms, 726 k-points, spin-polarised): from 11 s (1 step) to 22 s (3 steps) on 16 vCPUs (AMD EPYC), summing to 81 s."]}}